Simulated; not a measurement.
{"series": "Exchange of hydroxide, oxide or water for H₃PO₄, to give Ti(IV) with n × phosphate, at a net charge of +2", "what_changes": "the number of ligands, n", "about": "These values are gathered from the members' own records, and the series may have further members that aren't given here. A pair of members is compared in the methods that have both. The methods disagree on it if two put it in opposite orders, each by more than any stated margin, and it's otherwise too close to tell if one is within that margin. Signs are counted likewise. A percentage is null where the mean size is within the margin. Agreement between methods doesn't show that they're right.", "quantities": [{"quantity": "log₁₀ K of exchange, with 12 outer waters", "methods_and_checks": ["Single points in def2-TZVPD and SMD water, with any CCSD(T) in a local approximation (DLPNO) and near its basis limit, on B3LYP-D4's structures and vibrations of the lowest forms that a learned potential proposed, at 25 °C. Any CCSD(T) has ωB97M-V's outer waters. All methods share their arrangements, which scatter by about 6 kJ/mol a solute, so small differences between members may be chance. We found too few measured constants of this sort to check it. As a rough guide, this is the check of our binding constants. Against 553 binding constants that were measured, or follow from measured constants, ωB97M-V's values with 12 outer waters were 2.5 powers of ten off on average (50% of their mean size), with a mean error of +1.8.", {"for": ["n = 1"], "about": "The local approximation can err more for a metal's oxo ions than for other species. On seven such reactions it was within 0.04 eV of canonical CCSD(T) for four, and off by 1.0, 2.2 and 2.3 powers of ten for the rest, the last being for HMnO₄'s pKa with no outer waters, which it puts at −2.0 against the canonical −4.3 (about 50% off)."}], "members": [{"member": "n = 1", "note": "[TiO(H₂O)₅]²⁺ + H₃PO₄ ⇌ [TiO(H₃PO₄)(H₂O)₄]²⁺ + H₂O.", "ωB97M-V": -0.1, "PBE0-D3(BJ)": -0.9, "r²SCAN-D4": -1.4, "CCSD(T)": -0.7}, {"member": "n = 2", "note": "[TiO(H₃PO₄)(H₂O)₄]²⁺ + H₃PO₄ ⇌ [Ti(H₂PO₄)(H₃PO₄)(OH)(H₂O)₃]²⁺ + H₂O.", "ωB97M-V": 1.1, "PBE0-D3(BJ)": 1.6, "r²SCAN-D4": 1.5}], "agreement": {"margin": 0.5, "all methods": {"on_each_member's_sign": {"agree": 1, "disagree": 0, "too_close_to_tell": 1}, "on_each_pair's_order": {"agree": 1, "disagree": 0}}, "PBE0-D3(BJ) against ωB97M-V": {"on_each_member's_sign": {"agree": 1, "disagree": 0, "too_close_to_tell": 1}, "on_each_pair's_order": {"agree": 1, "disagree": 0}, "mean_difference": -0.15, "mean_absolute_difference_as_percent_of_the_mean_size": 108.3, "mean_absolute_difference_in_changes_between_members_as_percent_of_their_mean_size": 108.3}, "r²SCAN-D4 against ωB97M-V": {"on_each_member's_sign": {"agree": 1, "disagree": 0, "too_close_to_tell": 1}, "on_each_pair's_order": {"agree": 1, "disagree": 0}, "mean_difference": -0.45, "mean_absolute_difference_as_percent_of_the_mean_size": 141.7, "mean_absolute_difference_in_changes_between_members_as_percent_of_their_mean_size": 141.7}}}, {"quantity": "log₁₀ K of exchange, with no outer waters", "methods_and_checks": ["Single points in def2-TZVPD and SMD water, with any CCSD(T) in a local approximation (DLPNO) and near its basis limit, on B3LYP-D4's structures and vibrations of the lowest forms that a learned potential proposed, at 25 °C. Each species' form was chosen by ωB97M-V, allowing for outer waters, and so needn't be its lowest without them, or in another method. We found too few measured constants of this sort to check it. As a rough guide, this is the check of our binding constants. Against 553 binding constants that were measured, or follow from measured constants, ωB97M-V's values with no outer waters were 9.3 powers of ten off on average (185% of their mean size), with a mean error of +9.3.", {"for": ["n = 1"], "about": "The local approximation can err more for a metal's oxo ions than for other species. On seven such reactions it was within 0.04 eV of canonical CCSD(T) for four, and off by 1.0, 2.2 and 2.3 powers of ten for the rest, the last being for HMnO₄'s pKa with no outer waters, which it puts at −2.0 against the canonical −4.3 (about 50% off)."}], "members": [{"member": "n = 1", "note": "[TiO(H₂O)₅]²⁺ + H₃PO₄ ⇌ [TiO(H₃PO₄)(H₂O)₄]²⁺ + H₂O.", "ωB97M-V": -0.1, "PBE0-D3(BJ)": 1.0, "r²SCAN-D4": 0.4, "LC-ωPBE-D3(BJ)": 0.7, "CCSD(T)": -0.7}, {"member": "n = 2", "note": "[TiO(H₃PO₄)(H₂O)₄]²⁺ + H₃PO₄ ⇌ [Ti(H₂PO₄)(H₃PO₄)(OH)(H₂O)₃]²⁺ + H₂O.", "ωB97M-V": 4.1, "PBE0-D3(BJ)": 5.5, "r²SCAN-D4": 6.4, "LC-ωPBE-D3(BJ)": 3.9}], "agreement": {"margin": 0.5, "all methods": {"on_each_member's_sign": {"agree": 1, "disagree": 1}, "on_each_pair's_order": {"agree": 1, "disagree": 0}}, "PBE0-D3(BJ) against ωB97M-V": {"on_each_member's_sign": {"agree": 1, "disagree": 0, "too_close_to_tell": 1}, "on_each_pair's_order": {"agree": 1, "disagree": 0}, "mean_difference": 1.25, "mean_absolute_difference_as_percent_of_the_mean_size": 59.5, "mean_absolute_difference_in_changes_between_members_as_percent_of_their_mean_size": 7.1}, "r²SCAN-D4 against ωB97M-V": {"on_each_member's_sign": {"agree": 1, "disagree": 0, "too_close_to_tell": 1}, "on_each_pair's_order": {"agree": 1, "disagree": 0}, "mean_difference": 1.4, "mean_absolute_difference_as_percent_of_the_mean_size": 66.7, "mean_absolute_difference_in_changes_between_members_as_percent_of_their_mean_size": 42.9}, "LC-ωPBE-D3(BJ) against ωB97M-V": {"on_each_member's_sign": {"agree": 1, "disagree": 0, "too_close_to_tell": 1}, "on_each_pair's_order": {"agree": 1, "disagree": 0}, "mean_difference": 0.3, "mean_absolute_difference_as_percent_of_the_mean_size": 23.8, "mean_absolute_difference_in_changes_between_members_as_percent_of_their_mean_size": 23.8}}}, {"quantity": "the product's shortest bond from the centre to that ligand, in Å", "methods_and_checks": ["B3LYP-D4 in C-PCM water, with no outer waters. Each species' form was chosen by ωB97M-V, allowing for outer waters, and so needn't be its lowest without them, or in another method."], "members": [{"member": "n = 1", "note": "In [TiO(H₃PO₄)(H₂O)₄]²⁺.", "B3LYP-D4": 2.002}, {"member": "n = 2", "note": "In [Ti(H₂PO₄)(H₃PO₄)(OH)(H₂O)₃]²⁺.", "B3LYP-D4": 1.878}]}]}